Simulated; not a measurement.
{"material": "Pt5SiSb", "space_group": "P4/mmm (123)", "method": "Plane-wave PAW DFT in our DFT code, on a perfect, fully ordered crystal, which may really be disordered, or stable only at another pressure or temperature. The main method, r²SCAN, relaxed it at 0 K within its space group, and searched its primitive cell for a lower electronic or magnetic state. Its Fermi surface is in r²SCAN, PBEsol, LAK (the meta-GGA of Lebeda, Aschebrock and Kümmel), HSE06 and r²SCAN with spin–orbit coupling, all from that structure and any moments, with no further search. Spin–orbit coupling is left out unless it's named. The interpolated bands were cut into sheets at a row of energies, for a thermal mean at 295 K, and Chambers's formula was summed over the electrons' semiclassical orbits on them, without magnetic breakdown. Except in any section on phonons, the scattering isn't calculated. Every state is assumed to have either the same mean free path λ or the same relaxation time, whose size then cancels from the weak-field Hall coefficient.", "definitions": "The Hall tensor R is that of E = (R B) × J, and is negative for electrons. Its mean is a third of its trace. The Hall density is 1/|eR|, from that mean, and counts the carriers only for a single round pocket. ρλ is the resistivity times an equal path, and its mean is that of the mean conductivity. The Hall mobility is the size of the mean R over the mean resistivity, so in an anisotropic metal it mixes directions. It's left out where the anisotropy is extreme, or puts it above the mobility for every choice of axes. The ballistic conductance is per area of the named plane. x lies along a, y in the plane of a and b, and z at right angles to both.", "tests": "Our tests, as shares of a Hall tensor's largest component (or of 0.5e-10 m³/C, if that is more), for assumed scattering: in the main method, finer meshes and sheets moved about 4,000 metals' tensors at 0 K by a median 0.3%, about one in 100 by over 10%, and the worst by 56%. Our own sum over the triangles stands in for the orbits where the usual sheets failed, where ρλ differs over tenfold between directions, or where the tensors at 0 and 295 K lie very far apart. In PBEsol, VASP with BoltzTraP2 repeated 131 cells of up to 8 atoms within a median 2.5% for equal paths and 5% for equal times, though a tenth were over about 20% off, and the worst 73%. The finer settings moved the mean transverse magnetoresistance at 100 T nm by a median 0.3% of itself and up to 20%, where it's over 0.001%. HSE06's k-mesh is twice as coarse as the others', and neither it nor the phonons' meshes were tested.", "lab_check": "Our Hall coefficients missed their lab check, which was fixed beforehand for equal paths. In 15 nonmagnetic compounds at room temperature, two of them silicides and none an aluminide, the main method's differed from the measured ones by a median 59%, with one sign wrong, and 5 of 14 elements' signs were wrong too. For equal times the compounds' differed by 57%, with no sign wrong. With the phonons' own scattering they differed by 39%, with no sign wrong, in the 14 that gave a value. Most of the measurements are of films or were read off figures, and three doubtful ones were left out. Other studies of three of our worst misses, which we looked for only afterwards, differ from those used by up to tenfold and lie nearer to ours, so these figures may overstate our errors up to twofold.", "series": ["Crystals in P4/mmm with 1+4 Pt, 1 Si and 1 X in the primitive cell: Hall coefficients"], "with_the_phonons'_scattering": "Its phonons weren't calculated, so its stability is unchecked too.", "Hall_coefficient_at_295_K_for_assumed_scattering_1e-10_m3_C": {"r²SCAN": {"equal_mean_free_paths": {"field along a": -4.39, "field along c": 1.7, "mean": -2.36}, "equal_relaxation_times": {"field along a": -2.53, "field along c": 2.41, "mean": -0.881}}, "PBEsol": {"equal_mean_free_paths": {"field along a": -4.53, "field along c": 2.27, "mean": -2.27}, "equal_relaxation_times": {"field along a": -3.09, "field along c": 3.11, "mean": -1.03}}, "LAK": {"equal_mean_free_paths": {"field along a": -4.33, "field along c": 1.45, "mean": -2.4}, "equal_relaxation_times": {"field along a": -2.07, "field along c": 1.62, "mean": -0.84}}, "HSE06": {"equal_mean_free_paths": {"field along a": -4.14, "field along c": -2.62, "mean": -3.63}, "equal_relaxation_times": {"field along a": -1.04, "field along c": 1.11, "mean": -0.325}}, "r²SCAN with spin–orbit coupling": {"equal_mean_free_paths": {"field along a": -4.14, "field along c": 0.302, "mean": -2.66}, "equal_relaxation_times": {"field along a": -2.98, "field along c": 2.34, "mean": -1.21}}}, "its_mean_for_equal_paths": {"sign": "All 5 methods with a value have it negative, though they share that assumption.", "range_across_methods_1e-10_m3_C": 1.36, "as_percent_of_their_mean_size": 51.0}, "from_that_mean": {"r²SCAN": {"sign": "as of electrons", "Hall_density_1e22_per_cm3": 2.64, "Hall_density_per_atom": 0.426, "Hall_mobility_for_each_nm_of_path_cm2_V_s": 1.44}, "PBEsol": {"sign": "as of electrons", "Hall_density_1e22_per_cm3": 2.75, "Hall_density_per_atom": 0.445, "Hall_mobility_for_each_nm_of_path_cm2_V_s": 1.35}, "LAK": {"sign": "as of electrons", "Hall_density_1e22_per_cm3": 2.6, "Hall_density_per_atom": 0.42, "Hall_mobility_for_each_nm_of_path_cm2_V_s": 1.48}, "HSE06": {"sign": "as of electrons", "Hall_density_1e22_per_cm3": 1.72, "Hall_density_per_atom": 0.277, "Hall_mobility_for_each_nm_of_path_cm2_V_s": 2.17}, "r²SCAN with spin–orbit coupling": {"sign": "as of electrons", "Hall_density_1e22_per_cm3": 2.35, "Hall_density_per_atom": 0.379, "Hall_mobility_for_each_nm_of_path_cm2_V_s": 1.56}}, "by_band_in_r²SCAN_for_equal_paths": {"about": "The bands near the Fermi level, upwards in energy, but for those with next to no part. Two that a screw axis sticks together on a face of the zone count as one.", "bands": [{"percent_of_the_conductivity": 0.1, "part_of_the_mean_Hall_coefficient_1e-10_m3_C": 0.123}, {"percent_of_the_conductivity": 0.2, "part_of_the_mean_Hall_coefficient_1e-10_m3_C": 0.159}, {"percent_of_the_conductivity": 2.5, "part_of_the_mean_Hall_coefficient_1e-10_m3_C": 0.751}, {"percent_of_the_conductivity": 69.1, "part_of_the_mean_Hall_coefficient_1e-10_m3_C": -1.46}, {"percent_of_the_conductivity": 28.2, "part_of_the_mean_Hall_coefficient_1e-10_m3_C": -1.94}]}, "magnetoresistance": {"about": "The rise of the resistivity in a field, in % and to no finer than 0.001, for equal paths. It depends only on the field times the path. A mean is over fields and currents along x, y and z. These values have no lab check.", "transverse_mean": {"r²SCAN": {"100 T nm": 1.2, "1000 T nm": 34.0}, "PBEsol": {"100 T nm": 1.2, "1000 T nm": 34.0}, "LAK": {"100 T nm": 1.2, "1000 T nm": 35.0}, "HSE06": {"100 T nm": 1.1, "1000 T nm": 33.0}, "r²SCAN with spin–orbit coupling": {"100 T nm": 1.0, "1000 T nm": 32.0}}, "longitudinal_mean": {"r²SCAN": {"100 T nm": 0.46, "1000 T nm": 13.0}, "PBEsol": {"100 T nm": 0.47, "1000 T nm": 13.0}, "LAK": {"100 T nm": 0.46, "1000 T nm": 13.0}, "HSE06": {"100 T nm": 0.4, "1000 T nm": 12.0}, "r²SCAN with spin–orbit coupling": {"100 T nm": 0.44, "1000 T nm": 13.0}}, "in_r²SCAN_at_100_T_nm": {"field along x": {"current along x": 0.57, "current along y": 1.6, "current along z": 0.36}, "field along y": {"current along x": 1.6, "current along y": 0.57, "current along z": 0.36}, "field along z": {"current along x": 1.5, "current along y": 1.5, "current along z": 0.23}}}, "Fermi_surface": {"r²SCAN": {"rho_lambda_1e-16_ohm_m2": {"along a": 20.7, "along c": 11.7, "mean": 16.4}, "mean_speed_1e5_m_s": 4.78, "ballistic_conductance_1e15_S_m2": {"(001)": 0.541, "(100)": 0.37, "(110)": 0.407, "(101)": 0.44, "(111)": 0.427}}, "PBEsol": {"rho_lambda_1e-16_ohm_m2": {"along a": 20.9, "along c": 12.0, "mean": 16.8}, "mean_speed_1e5_m_s": 4.11, "ballistic_conductance_1e15_S_m2": {"(001)": 0.513, "(100)": 0.363, "(110)": 0.392, "(101)": 0.436, "(111)": 0.423}}, "LAK": {"rho_lambda_1e-16_ohm_m2": {"along a": 20.5, "along c": 11.4, "mean": 16.2}, "mean_speed_1e5_m_s": 5.28, "ballistic_conductance_1e15_S_m2": {"(001)": 0.561, "(100)": 0.376, "(110)": 0.419, "(101)": 0.443, "(111)": 0.429}}, "HSE06": {"rho_lambda_1e-16_ohm_m2": {"along a": 21.1, "along c": 11.8, "mean": 16.7}, "mean_speed_1e5_m_s": 5.86, "ballistic_conductance_1e15_S_m2": {"(001)": 0.543, "(100)": 0.362, "(110)": 0.408, "(101)": 0.427, "(111)": 0.416}}, "r²SCAN with spin–orbit coupling": {"rho_lambda_1e-16_ohm_m2": {"along a": 22.3, "along c": 11.6, "mean": 17.0}, "mean_speed_1e5_m_s": 4.3, "ballistic_conductance_1e15_S_m2": {"(001)": 0.535, "(100)": 0.341, "(110)": 0.38, "(101)": 0.424, "(111)": 0.409}}}, "at_0_K": {"Hall_coefficient_1e-10_m3_C": {"r²SCAN": {"equal_mean_free_paths": {"field along a": -4.11, "field along c": 2.85, "mean": -1.79}, "equal_relaxation_times": {"field along a": -2.72, "field along c": 2.04, "mean": -1.14}}}, "largest_change_of_a_component_with_finer_meshes_and_sheets_in_r²SCAN": {"equal_mean_free_paths": {"1e-10_m3_C": 0.001, "percent_of_the_largest_component": 0.0}, "equal_relaxation_times": {"1e-10_m3_C": 0.008, "percent_of_the_largest_component": 0.3}}}, "copper_calculated_likewise": {"Hall_coefficient_at_295_K_1e-10_m3_C": {"with_the_phonons'_scattering": {"r²SCAN": -0.399, "PBEsol": -0.389, "RPBE": -0.477}, "equal_mean_free_paths": {"r²SCAN": -0.357, "PBEsol": -0.358, "LAK": -0.35, "HSE06": -0.375}, "equal_relaxation_times": {"r²SCAN": -0.452, "PBEsol": -0.453, "LAK": -0.444, "HSE06": -0.472}}, "transverse_magnetoresistance_at_100_T_nm_percent": {"r²SCAN": 0.027, "PBEsol": 0.027, "LAK": 0.027, "HSE06": 0.028}}, "structure_in_r²SCAN": {"conventional_cell": {"lengths_A": [3.9598, 3.9598, 7.2032], "angles_deg": [90.0, 90.0, 90.0]}, "primitive_vectors_A": [[3.9598, 0.0, 0.0], [0.0, 3.9598, 0.0], [0.0, 0.0, 7.2032]], "fractional_sites": [["Pt", 0.0, 0.0, 0.0], ["Pt", 0.0, 0.5, 0.2999], ["Pt", 0.5, 0.0, 0.2999], ["Pt", 0.0, 0.5, 0.7001], ["Pt", 0.5, 0.0, 0.7001], ["Si", 0.0, 0.0, 0.5], ["Sb", 0.5, 0.5, 0.0]]}, "run_times": ["r²SCAN relaxation of the crystal, with a search for lower electronic states, in our DFT code (7 atoms): 63 s on 32 vCPUs (AMD EPYC).", "r²SCAN Fermi sheets at 295 K, with their orbits in a magnetic field, in our DFT code (7 atoms): 169 s on 16 vCPUs (Intel Xeon).", "r²SCAN Fermi sheets at 0 K, with their orbits in a magnetic field, in our DFT code, 2 runs (7 atoms): 14 to 48 s each on 16 vCPUs (AMD EPYC).", "PBEsol Fermi sheets at 295 K, with their orbits in a magnetic field, in our DFT code (7 atoms): 51 s on 16 vCPUs (AMD EPYC).", "LAK Fermi sheets at 295 K, with their orbits in a magnetic field, in our DFT code (7 atoms): 64 s on 16 vCPUs (Intel Xeon).", "HSE06 Fermi sheets at 295 K, with their orbits in a magnetic field, in our DFT code (7 atoms): 104 s on 16 vCPUs (Intel Xeon).", "r²SCAN with spin–orbit coupling Fermi sheets at 295 K, with their orbits in a magnetic field, in our DFT code (7 atoms): 172 s on 16 vCPUs (Intel Xeon)."]}